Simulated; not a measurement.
{"property": "capture of carriers at a defect's level", "host": "Hf₀.₅Zr₀.₅O₂ in hafnia's polar orthorhombic form, with Hf and Zr in alternate (001) planes", "formula": "HfZrO4", "space_group": "Pc", "defect": "Al on a site of Hf next to Ti on a site of Hf", "symbol": "Al_Hf–Ti_Hf", "level": "(0/-1)", "series": ["Capture at the levels of Al_Hf–Ti_Hf in Hf₀.₅Zr₀.₅O₂ in hafnia's polar orthorhombic form, with Hf and Zr in alternate (001) planes", "Capture at the (0/-1) level of Al_Hf in Hf₀.₅Zr₀.₅O₂ in hafnia's polar orthorhombic form, with Hf and Zr in alternate (001) planes, alone and with a neighbouring defect", "Capture at the (0/-1) level of Ti_Hf in Hf₀.₅Zr₀.₅O₂ in hafnia's polar orthorhombic form, with Hf and Zr in alternate (001) planes, alone and with a neighbouring defect"], "method": "Every value is calculated by DFT, and not measured, in our plane-wave PAW DFT code. Each is under its method's name: the screened hybrid HSE06; DD-r²SCAN, which is r²SCAN with a share of 1/ε∞ = 0.205 of unscreened exact exchange; the middle-range hybrid HISS; or plain r²SCAN, whose gap is too narrow. The cell has 144 sites, on r²SCAN's lattice, with one mean-value k-point and smooth cutoffs centred on 510 eV (HSE06 and HISS) and 540 eV (DD-r²SCAN and r²SCAN). Each charge's start came from a search of many sites, shapes and spins in r²SCAN and HSE06, on an earlier build. HSE06 relaxed those starts. To find two states that a downhill path joins, one charge's structure is then given the other charge and relaxed. Each method relaxed both states at those spins, and followed each along the line through the minima, with closed shells kept unpolarised. Lower electronic states were searched for at both minima's structures, and not at the other points. The points take a looser SCF tolerance than the default, which moved a test's energy by under 0.2 meV. Where the carrier leaves its orbital on the defect, the difference of the two curves is extended as a straight line. Levels have Kumagai and Oba's correction (Phys. Rev. B 89, 195205), and count from that method's own band edges. The ions beyond the cell are added, as a second vibration that a point charge displaces, to the relaxation energies, Huang–Rhys factors, light, barriers and cross-sections. Cross-sections follow Alkauskas, Yan and Van de Walle (Phys. Rev. B 90, 075202), on each method's anharmonic curves. All take HSE06's electron–phonon coupling with the bands within 26 meV of the edge, uncorrected for the cell's charge, and a point charge's Sommerfeld factor at HSE06's harmonic mean mass. That analysis is by our own code. There is no spin–orbit coupling, dispersion term, vibrational entropy or narrowing of the gap by vibrations.", "lab_check": {"result": "This kind missed most of the marks that were set before it was compared with measurements. Only its levels passed. The figures are HSE06's, mostly for Si, Ge and GaN, and no gate oxide or silicon nitride was checked.", "levels": "Passed in HSE06 and DD-r²SCAN, and missed in the other two. 55 of 57 were found, and missed by 0.13 eV on average (10% of the gap), and by up to 0.67. DD-r²SCAN's missed by 0.13, HISS's by 0.18 and r²SCAN's by 0.28. Differences within a host missed by 0.14 eV, which is 90% of their mean size, though those over 0.2 eV had the right sign in 93% of pairs. The only three in oxides (Ga₂O₃ and ZnO) were all about 0.4 eV too shallow (34 to 71% of their depth). HSE06's gaps of GaN and AlN are 8% too narrow, and the other hybrids' 5 to 16% too wide. Oxides' gaps may be further off.", "relaxation_energies": "Missed. 20 were too large by 0.17 eV on average (53% of the measured mean), as an offset and not a factor, and the other hybrids' were larger still. In GaN about 0.07 eV of that comes from how the measured ones are defined. Changes within a host were good to 28%, and those over 0.1 eV had the right sign in 96% of pairs. Ten phonon energies were 37% too low, largely as they leave out the ions beyond the cell.", "light": "Missed. All 16 energies were too low, by 0.45 eV on average (17%; DD-r²SCAN's missed by 12% and HISS's by 11%) and by up to 1.3 in ZnO, though changes over 0.2 eV within a host all had the right sign. Ten widths in GaN were within 11% on average, but their order was unreliable.", "cross_sections": "Missed badly. 30 of 44 got a value. The 16 that release under three times their relaxation energy were off by a median factor of 10, and by up to 10⁵. The other 14 were off by a median factor of about 6,000, and by up to 10¹⁰ or more, nearly all too low, as were all 7 at attractive centres.", "barriers": "Missed. The cross-sections' own had a value for only 11, which missed by 0.02 eV on average, or as much as their size. Of the 16 classical barriers on the curves, 8 were under 0.1 eV, and the rest were 0.12 to 2.3 eV. So a high barrier or a small cross-section here doesn't show that the real capture is slow."}, "known_error": "A random sample, of 69 levels of 25 defects, was repeated in HSE06 in a cell about twice as large, at one k-point. In gaps over 2 eV the levels moved by 0.3% of the gap on average, the relaxation energies by 1.5% of their mean and the barriers by 5% of theirs. In narrower gaps those were 1.3%, 7% and 27%, the last mostly in a few cases. Cross-sections typically moved under twofold, but at worst by over 10⁵ (in Ge). By the later, fuller set of those repeats, about one in nine distances between the minima, and one in seven Huang–Rhys factors, moved by 10% or more. Searching 26 crossings in all coordinates changed their barriers by about 20% of their mean, and lowered 5 by over 0.1 eV. In a small cell, VASP's HSE06 repeated 172 sums of the two relaxation energies to 0.3% of their mean in the wider gaps, and to 0.5% in the narrower. In one more it ended in another electronic state, and was 55% higher. A barrier that rests on an extended curve is rough. Searching 61 defects again, with three times the random moves, found a lower state at 7 of their 183 stable charges (4%).", "definitions": "Q is the mass-weighted distance along the straight line from the higher charge's minimum (x = 0) to the lower's (x = 1). A charge's relaxation energy is its energy at the other's structure above its own minimum. Its phonon energy is from the cell's curvature along Q about that minimum, and its Huang–Rhys factor counts the phonons in its relaxation. A barrier on the curves is the least classical energy at which the two states meet, with the carrier at its band's edge. Tunnelling or a crossing off the line can make a real activation energy far lower, and a repulsive centre's field adds to it. Marcus's is (released − λ)²/4λ, for the mean relaxation energy λ, where the two are within twofold. A capture is inverted if it releases more than the final charge's relaxation energy. Light's energies are vertical ones, between the level and that band's edge. They're given where they lie in the gap and both charges keep the carrier on the defect, and don't show that it glows. A width is at half height, for a Gaussian. It takes one vibration along the line for all those in the cell, and so is narrower than they would give wherever soft and stiff ones both take part. A cross-section is for direct capture by many phonons alone, into one final structure, and is the coefficient over √(3kT/m), with the density-of-states mass. It leaves out capture through excited or hydrogen-like states, other vibrations, Auger capture and light, so a real one can be far larger. The carrier is taken to be in its band, though many oxides trap holes by themselves. A host's atom between the sites, with an empty site beside it, has sometimes just swung aside by about 1 Å, with its bonds whole. A small v is a vacancy.", "notes_with_values_in_HSE06_unless_they_name_another_method": ["In this host HSE06 traps a hole with no defect, about 0.35 eV from its band's edge. So a defect binds one only by as much as its level is deeper than that.", "Some of these results are doubtful; see the notes after them."], "band_gap_eV": {"HSE06": 5.62, "DD-r²SCAN": 6.33, "HISS": 6.49, "r²SCAN": 4.47}, "level_above_valence_band_eV": {"HSE06": 1.11, "DD-r²SCAN": 1.54, "HISS": 1.66, "r²SCAN": 0.45}, "distance_between_the_minima_u½Å": {"HSE06": 4.31, "DD-r²SCAN": 4.17, "HISS": 4.16, "r²SCAN": 3.9}, "longest_move_of_an_atom_Å": {"HSE06": 0.47, "DD-r²SCAN": 0.45, "HISS": 0.44, "r²SCAN": 0.41}, "part_of_each_relaxation_energy_from_ions_beyond_the_cell_eV": 0.29, "states": [{"charge": 0, "net_spin_μB": 1, "structure_in_HSE06": "One Al lies 0.35 Å from a 7-fold site of Hf, with 6 O at 1.88 to 2.01 Å. One Ti lies on a 7-fold site of Hf, with 7 O at 1.83 to 2.71 Å. Those two atoms are 4.06 Å apart.", "relaxation_is_a_rough_one_from_an_extended_curve_in": "HSE06, DD-r²SCAN and r²SCAN", "relaxation_energy_eV": {"HSE06": 1.52, "DD-r²SCAN": 1.64, "HISS": 1.81, "r²SCAN": 1.18}, "phonon_energy_meV": {"HSE06": 31, "DD-r²SCAN": 31, "HISS": 31, "r²SCAN": 28}, "Huang_Rhys_factor": {"HSE06": 44.0, "DD-r²SCAN": 48.0, "HISS": 53.0, "r²SCAN": 35.0}}, {"charge": -1, "net_spin_μB": 0, "structure_in_HSE06": "One Al lies 0.30 Å from a 7-fold site of Hf, with 6 O at 1.89 to 2.03 Å. One Ti lies 0.40 Å from a 7-fold site of Hf, with 6 O at 1.84 to 2.33 Å. Those two atoms are 3.49 Å apart.", "relaxation_energy_eV": {"HSE06": 1.94, "DD-r²SCAN": 1.93, "HISS": 2.02, "r²SCAN": 1.66}, "phonon_energy_meV": {"HSE06": 48, "DD-r²SCAN": 46, "HISS": 46, "r²SCAN": 44}, "Huang_Rhys_factor": {"HSE06": 38.0, "DD-r²SCAN": 39.0, "HISS": 41.0, "r²SCAN": 35.0}}], "electron_capture": {"reaction": "Al_Hf–Ti_Hf(0) + e⁻ → Al_Hf–Ti_Hf(-1)", "centre": "neutral", "energy_released_eV": {"HSE06": 4.51, "DD-r²SCAN": 4.79, "HISS": 4.83, "r²SCAN": 4.02}, "barrier_on_the_curves_eV": {"DD-r²SCAN": "over 2.5"}, "Marcus's_barrier_eV": {"HSE06": 1.12, "DD-r²SCAN": 1.27, "HISS": 1.12, "r²SCAN": 1.19}, "emitted_light_eV": {"HSE06": 2.57, "DD-r²SCAN": 2.87, "HISS": 2.82, "r²SCAN": 2.36}, "its_width_at_0_K_eV": {"HSE06": 0.53, "DD-r²SCAN": 0.54, "HISS": 0.55, "r²SCAN": 0.52}, "direct_multiphonon_cross_section_at_300_K_cm²": {"HSE06": "under 1e-24", "DD-r²SCAN": "under 1e-24", "HISS": "under 1e-24", "r²SCAN": "under 1e-24"}, "in_HSE06": {"coupling_eV_per_u½Å": 0.018, "coupling_taken_at": "Al_Hf–Ti_Hf(0)", "Sommerfeld_factor_at_300_K": 1.0}}, "hole_capture": {"reaction": "Al_Hf–Ti_Hf(-1) + h⁺ → Al_Hf–Ti_Hf(0)", "centre": "attractive", "energy_released_eV": {"HSE06": 1.11, "DD-r²SCAN": 1.54, "HISS": 1.66, "r²SCAN": 0.45}, "barrier_rests_on_an_extended_curve_in": "HSE06, DD-r²SCAN and r²SCAN", "barrier_on_the_curves_eV": {"HSE06": 0.05, "DD-r²SCAN": 0.0, "HISS": 0.01}, "Marcus's_barrier_eV": {"HSE06": 0.05, "DD-r²SCAN": 0.01, "HISS": 0.01, "r²SCAN": 0.17}, "absorbed_light_that_frees_the_carrier_eV": {"HSE06": 3.05, "DD-r²SCAN": 3.46, "HISS": 3.68, "r²SCAN": 2.11}, "doubts_on_the_cross_section": "A value over 1.7e-14 cm² passes what s-wave scattering allows at 300 K, so it only shows that the capture is very fast.", "direct_multiphonon_cross_section_at_300_K_cm²": {"HSE06": 2.4e-13, "DD-r²SCAN": 8.9e-13, "HISS": 8e-13, "r²SCAN": 2.2e-15}, "its_range_among_the_hybrids_in_decades": 0.6, "in_HSE06": {"coupling_eV_per_u½Å": 0.043, "coupling_taken_at": "Al_Hf–Ti_Hf(0)", "Sommerfeld_factor_at_300_K": 9.0, "coefficient_at_300_K_cm³_per_s": 1.8e-06, "cross_section_cm²": {"150 K": 3.7e-13, "450 K": 2e-13}, "its_activation_energy_near_300_K_eV": -0.01}}, "agreement_between_methods": {"the_level_lies": {"in the gap's lower half": "HSE06, DD-r²SCAN, HISS and r²SCAN"}, "the_lower_barrier_on_the_curves_is": {"the hole's": "HSE06, DD-r²SCAN, HISS and r²SCAN"}, "the_electron's_capture_is": {"inverted": "HSE06, DD-r²SCAN, HISS and r²SCAN"}, "the_hole's_capture_is": {"not inverted": "HSE06, DD-r²SCAN, HISS and r²SCAN"}, "range_of_λ_among_the_hybrids_as_percent_of_its_mean": 10}, "atoms_in_HSE06": {"orbital_that_takes_the_carrier": "By Löwdin's projections at x = 0.5 and one k-point, which can make like atoms differ, it has 64% on O2 (mostly p) and 16% on O9 (mostly p), and 1% on the half of the atoms that is furthest from the defect.", "bonds_and_near_distances_that_change_most_Å_from_0_to_-1": ["O2–Ti1 2.712 → 1.883", "O12–Ti1 2.368 → 2.854", "O3–Ti1 1.899 → 2.329", "O2–O9 2.26 → 2.60", "O1–Hf1 2.379 → 2.237", "O5–Al1 1.939 → 2.032", "O2–Al1 1.876 → 1.961"], "columns": "atom | place at x = 0, in Å from the defect's middle | move to x = 1, in Å | moments at x = 0 and 1, in μB | Bader charges likewise", "nearest_atoms": ["Al1 | 1.48 -1.39 0.06 | -0.03 0.13 -0.04 | 0.01 0.00 | 2.59 2.59", "Ti1 | -1.48 1.39 -0.06 | 0.35 -0.30 -0.07 | 0.00 0.00 | 2.41 2.40", "O1 | -2.12 -0.12 -0.86 | -0.12 -0.06 0.01 | 0.03 0.00 | -1.27 -1.29", "O2 | 0.65 -0.04 -0.95 | -0.27 0.21 0.16 | 0.69 0.00 | -1.00 -1.37", "O3 | -2.73 2.32 1.02 | -0.01 0.00 -0.01 | 0.00 0.00 | -1.32 -1.37", "O4 | 1.77 -0.34 1.63 | 0.01 0.02 -0.02 | 0.00 0.00 | -1.45 -1.46", "O5 | 2.54 -2.63 1.09 | -0.01 0.02 -0.02 | 0.00 0.00 | -1.45 -1.44", "O6 | 0.00 -2.30 0.93 | -0.02 0.03 -0.01 | 0.00 0.00 | -1.46 -1.46", "O7 | -0.88 0.40 1.52 | 0.02 -0.04 0.08 | 0.00 0.00 | -1.30 -1.29", "O8 | -0.45 2.44 -1.36 | 0.01 0.08 -0.01 | 0.00 0.00 | -1.35 -1.37", "O9 | 2.89 -0.29 -0.86 | 0.05 -0.02 0.01 | 0.21 0.00 | -1.32 -1.45", "O10 | 2.19 -2.62 -1.38 | -0.05 0.05 -0.01 | 0.00 0.00 | -1.46 -1.46", "O11 | -0.14 2.71 1.09 | 0.05 -0.06 0.01 | 0.00 0.00 | -1.36 -1.37", "Hf1 | -4.06 -1.30 -0.14 | 0.00 0.01 -0.01 | 0.00 0.00 | 2.77 2.77"]}, "curves_in_HSE06": {"columns": "x | Q in u½Å | the cell's energy in eV above its own minimum, of Al_Hf–Ti_Hf(0) | of Al_Hf–Ti_Hf(-1). Brackets mark a point that the curve leaves out, as one charge's electrons are changing their state there or before it, and a dash one that wasn't obtained.", "points": ["-0.85 | -3.65 | 2.641 | 6.265", "-0.66 | -2.85 | 1.436 | 4.678", "-0.47 | -2.01 | 0.631 | 3.444", "-0.30 | -1.31 | 0.241 | 2.672", "0.00 | 0.00 | 0.000 | 1.650", "0.25 | 1.08 | 0.106 | 1.065", "0.50 | 2.16 | 0.350 | 0.593", "0.75 | 3.23 | 0.695 | 0.201", "1.00 | 4.31 | (1.087) | 0.000", "1.23 | 5.30 | (1.433) | 0.352", "1.29 | 5.56 | – | 0.620", "1.40 | 6.04 | – | 1.452", "1.50 | 6.47 | – | 2.669"]}, "host_crystal": {"primitive_cell_Å": ["0.0000 5.0511 0.0000", "-0.0077 0.0000 5.0781", "5.2654 0.0000 -0.0080"], "supercell_matrix": [[-2, 1, -1], [1, -2, -1], [-1, -2, 1]], "nearest_image_Å": 12.5, "means_over_directions_in_r²SCAN": {"optical_permittivity": 4.88, "static_permittivity": 23.6, "mean_longitudinal_optical_phonon_meV": 83}, "masses_of_one_band_and_valley_in_HSE06": {"electron": {"density_of_states": 1.8, "harmonic_mean": 1.8}, "hole": {"density_of_states": 2.5, "harmonic_mean": 1.7}}}, "notes_on_the_results": {"notes_with_values_in_HSE06_unless_they_name_another_method": ["The search for starts, in HSE06 or r²SCAN, met a state well under its own lowest Al_Hf–Ti_Hf(0), at this charge or another, in which the host had rearranged further or another defect had formed. That state wasn't taken as a start.", "This Al_Hf–Ti_Hf(-1) lies 0.04 eV above the lowest that was found at that charge. The level between the two charges' lowest states is at 1.07 eV from the valence band's edge."]}, "run_times": ["HSE06 relaxation and search for lower electronic states in our DFT code, 3 runs (144 atoms): 32 to 48 s each on one H100.", "HSE06 in our DFT code: both charges' relaxations, the points of both curves, and the searches for lower electronic states (144 atoms): 229 s on one H100.", "HSE06 relaxation of the perfect supercell, and band edges in the primitive cell, in our DFT code (144 atoms): 24 s on one H200.", "HSE06 electron–phonon couplings with the band edges in our DFT code (144 atoms): 106 s on one H100.", "DD-r²SCAN in our DFT code: both charges' relaxations, the points of both curves, and the searches for lower electronic states (144 atoms): 277 s on one H100.", "DD-r²SCAN relaxation of the perfect supercell, and band edges in the primitive cell, in our DFT code (144 atoms): 24 s on one H200.", "HISS in our DFT code: both charges' relaxations, the points of both curves, and the searches for lower electronic states (144 atoms): 421 s on one H100.", "HISS relaxation of the perfect supercell, and band edges in the primitive cell, in our DFT code (144 atoms): 34 s on one H200.", "r²SCAN in our DFT code: both charges' relaxations, the points of both curves, and the searches for lower electronic states (144 atoms): 1,085 s on 32 vCPUs (AMD EPYC 9755).", "r²SCAN relaxation of the perfect supercell, and band edges in the primitive cell, in our DFT code (144 atoms): 17 s on 32 vCPUs (AMD EPYC)."]}